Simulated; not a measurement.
{"conductor": "TiSi2 (C54)", "space_group": "Fddd", "boundary": "(101) twin boundary", "disorientation_deg": 59, "guest": "P in place of Ti", "series": ["The resistance that guests add to the (101) twin boundary of TiSi2 (C54)", "The resistance that P adds to conductors' grain boundaries"], "method": "Landauer transmission at zero bias between two semi-infinite perfect crystals, from plane-wave PAW DFT in our DFT code, in r²SCAN, PBEsol and LAK (the meta-GGA of Lebeda, Aschebrock and Kümmel), all on one structure. The junction's potential comes from a slab of 138 atoms, with about 15 Å or more of each crystal, k-points that span 38 Å or more, a Gaussian smearing of 0.1 eV and no search for lower electronic states. Each crystal's potential comes from a bulk run of its own. The plane waves fade out smoothly around 360 eV in r²SCAN, 330 eV in PBEsol and 570 eV in LAK. The conductance per area, G, is averaged over the electrons' energies at 300 K, with the atoms at rest, and is summed over 853 inequivalent k-points in r²SCAN, which the program refined. With G₁ and G₂ the perfect crystals' ballistic conductances, the specific resistance is 1/G − (1/G₁ + 1/G₂)/2, a formula that takes the arriving electrons' directions to be randomised. 1 fΩ m² is 10⁻¹⁵ Ω m². Those sizes and methods are of the cell with 2.49 guests per nm². The clean boundary has the same cutoffs, in its own repeat.", "structure_found_by": "The clean boundary is flat, ordered and at 0 K. 928 trials on interatomic potentials, ranked by the learned potential PET-MAD, proposed its forms, at the crystal's own composition. r²SCAN relaxed the best in a periodic bicrystal, whose boundaries are about 14 Å apart, and this is the lowest that ended soundly, or the simplest that ties with it. It was then set between two perfect crystals at r²SCAN's lattice, which were held at the offset of that bicrystal's grains, and r²SCAN relaxed the 19 Å between them again, in a slab with about 7 Å or more of each. At 1.24 guests per nm², a learned potential proposed the guest's sites, r²SCAN relaxed 3 of them, and the lowest sound one was taken. Each denser cell starts from that site in a smaller repeat, with no new search, so it needn't be the lowest form at its coverage, and whether it would form wasn't calculated. Every cell was relaxed as a bicrystal with guests at one of its two boundaries, whose grains could part and slide, and then between perfect crystals as the clean one was. The guests are an ordered array, and not a random one. The dilute guest had no moment over 0.1 μB, so no cell has spin.", "tests": "On 15 ordered grain boundaries in 11 conductors, 25 Å of each crystal in the slab changed the resistance by at most 0.5%. Relaxing a region about 10 Å thicker around each of those boundaries changed its resistance by at most 2%. As a second code, SIESTA with TBtrans repeated 200 of our smaller ordered boundaries in PBEsol, on the same structures and by the same formula. Of those, 95 had a guest, and 183 were drawn at random. It gave no result on 2 more. Our DFT code's whole resistance differed from SIESTA's by a median 1.3%, and by at most 20%. In seven null tests, in which the guest was the host's own atom in a shaken supercell, the resistance came within 1.5% of the clean boundary's, and our margin for a real change is twice that. Without the refined run, what the guests add in the main method moved by a median 0.2% of the clean boundary's resistance, and by at most 3%, in 51 cells of 19 cases. A null test at copper's coherent twin was then 3.6% off, so without that run the margin is 7% at a boundary that reflects under a tenth.", "lab_check": "We found no usable measurement of what a known amount of an impurity adds to a boundary's resistance. On elemental metals' clean boundaries this method missed its lab check, as in earlier studies, since real polycrystals resisted up to several times as much.", "the_dilute_site": {"about": "In r²SCAN, PBEsol and RPBE, on r²SCAN's structures, scaled to each method's lattice, at a fixed length and at 0 K. A negative energy favours the boundary over the guest's lowest such site in the bulk. In 20 tests, twice the area moved such an energy by about 0.04 eV on average (3 to 6% of the mean size), and by 0.2 eV at most. The lab check above isn't of these energies.", "sort": "in place of Ti", "distance_from_the_boundary's_plane_A": 2.44}, "by_coverage": [{"guests_per_nm2": 1.24, "guests'_spacing_along_their_rows_and_between_those_A": [9.6, 8.4], "doubts": ["Some of these results are doubtful; see the notes after them."], "results": {"r²SCAN": {"specific_resistance_fOhm_m2": 1.35, "conductance_per_fOhm_m2": 0.3443, "perfect_crystal's_ballistic_conductance_per_fOhm_m2": 0.643, "percent_of_channels_reflected": 46.5, "program's_estimate_of_the_k_sum's_error_in_the_conductance_percent": 0.7}, "PBEsol": {"specific_resistance_fOhm_m2": 1.34, "conductance_per_fOhm_m2": 0.3452, "perfect_crystal's_ballistic_conductance_per_fOhm_m2": 0.643, "percent_of_channels_reflected": 46.3, "program's_estimate_of_the_k_sum's_error_in_the_conductance_percent": 0.7}, "LAK": {"specific_resistance_fOhm_m2": 1.33, "conductance_per_fOhm_m2": 0.3482, "perfect_crystal's_ballistic_conductance_per_fOhm_m2": 0.647, "percent_of_channels_reflected": 46.2, "program's_estimate_of_the_k_sum's_error_in_the_conductance_percent": 0.7}}, "clean_boundary's_specific_resistance_fOhm_m2": {"r²SCAN": 0.982, "PBEsol": 0.97, "LAK": 0.965}, "added_resistance_fOhm_m2": {"r²SCAN": 0.368, "PBEsol": 0.371, "LAK": 0.362}, "added_as_percent_of_the_clean": {"r²SCAN": 37, "PBEsol": 38, "LAK": 37}, "agreement": "All 3 methods with a value have it raise the resistance, by 37% to 38%.", "in_r²SCAN": {"guest's_neighbours_within_1.25_times_its_shortest_bonds_A": {"Si": [2.22, 2.22], "Ti": [2.69, 2.78]}, "widening_over_the_clean_boundary_A": 0.03, "grains'_slide_from_the_start_A": 0.03, "largest_change_in_a_distance_under_3.5_A_from_the_start_A": 0.02, "guest's_Bader_charge_e": -1.37}, "notes_on_the_results": {"doubts": ["In r²SCAN and PBEsol and LAK this cell or the clean one lacks the second, refined self-consistent run, so their difference is less sure."]}}, {"guests_per_nm2": 2.49, "guests'_spacing_along_their_rows_and_between_those_A": [4.9, 8.2], "doubts": ["Some of these results are doubtful; see the notes after them."], "results": {"r²SCAN": {"specific_resistance_fOhm_m2": 1.15, "conductance_per_fOhm_m2": 0.3693, "perfect_crystal's_ballistic_conductance_per_fOhm_m2": 0.644, "percent_of_channels_reflected": 42.6, "program's_estimate_of_the_k_sum's_error_in_the_conductance_percent": 0.7}, "PBEsol": {"specific_resistance_fOhm_m2": 1.14, "conductance_per_fOhm_m2": 0.3705, "perfect_crystal's_ballistic_conductance_per_fOhm_m2": 0.643, "percent_of_channels_reflected": 42.4, "program's_estimate_of_the_k_sum's_error_in_the_conductance_percent": 0.7}, "LAK": {"specific_resistance_fOhm_m2": 1.14, "conductance_per_fOhm_m2": 0.372, "perfect_crystal's_ballistic_conductance_per_fOhm_m2": 0.647, "percent_of_channels_reflected": 42.5, "program's_estimate_of_the_k_sum's_error_in_the_conductance_percent": 0.7}}, "clean_boundary's_specific_resistance_fOhm_m2": {"r²SCAN": 0.982, "PBEsol": 0.97, "LAK": 0.965}, "added_resistance_fOhm_m2": {"r²SCAN": 0.172, "PBEsol": 0.174, "LAK": 0.178}, "added_as_percent_of_the_clean": {"r²SCAN": 18, "PBEsol": 18, "LAK": 18}, "agreement": "All 3 methods with a value have it raise the resistance, by 18%.", "in_r²SCAN": {"guest's_neighbours_within_1.25_times_its_shortest_bonds_A": {"Si": [2.31, 2.31, 2.46, 2.57, 2.75, 2.87], "Ti": [2.61, 2.75]}, "widening_over_the_clean_boundary_A": 0.08, "grains'_slide_from_the_start_A": 0.08, "largest_change_in_a_distance_under_3.5_A_from_the_start_A": 1.25, "guest's_Bader_charge_e": -1.32}, "notes_on_the_results": {"doubts": ["From its start at the searched site the grains slid by 0.1 Å, and neighbours' distances changed by up to 1.2 Å. So the boundary has changed its form, and the added resistance includes that.", "In r²SCAN and PBEsol and LAK this cell or the clean one lacks the second, refined self-consistent run, so their difference is less sure."]}}], "the_boundary": {"about": "In r²SCAN, for the clean boundary in the periodic bicrystal. A bond joins unlike atoms within 3.47 Å. An atom is disturbed if its neighbours lie, as a root mean square, over a tenth of the shortest bond from their places in either grain.", "lattice_constants_A": [4.779, 8.228, 8.521], "energy_J_m2": 0.306, "excess_volume_A3_per_A2": -0.12, "repeat's_area_A2": 40.2, "the_boundary's_plane_is": "a mirror", "disturbed_atoms_per_nm2": 14.9, "net_bonds_missing_per_nm2": 0.0, "shortest_distances_A": {"bicrystal": {"Si–Si": 2.5, "Si–Ti": 2.52, "Ti–Ti": 3.14}, "bulk": {"Si–Si": 2.52, "Si–Ti": 2.55, "Ti–Ti": 3.19}}}, "structure_at_2.49_guests_per_nm2": {"guest's_place_among_the_atoms_between_counted_from_0": 19, "repeat_in_the_plane_A": [[8.228, 0.0, 0.0], [0.0, 4.885, 0.0]], "lower_crystal": {"fills_the_heights_below_A": 5.141, "vectors_A": [[0.0, 4.885, 0.0], [-8.228, 0.0, 0.0], [4.114, -1.1688, 2.0841]], "atoms_A": [["Ti", 5.153, 3.105, 8.267], ["Ti", 3.096, 1.831, 6.183], ["Si", -0.298, 0.558, 4.099], ["Si", 2.376, 0.558, 4.099], ["Si", 0.319, 1.831, 6.183], ["Si", 5.873, 1.831, 6.183]]}, "atoms_between_A": [["Ti", 1.036, 4.269, 6.178], ["Ti", 3.098, 1.83, 6.181], ["Si", 0.323, 1.826, 6.16], ["Si", 5.87, 1.839, 6.189], ["Si", 3.818, 4.273, 6.169], ["Si", 6.49, 4.283, 6.178], ["Si", 1.769, 0.681, 8.236], ["Si", 2.372, 3.119, 8.255], ["Si", 4.42, 0.674, 8.253], ["Si", 7.924, 3.092, 8.255], ["Ti", 7.207, 0.652, 8.272], ["Ti", 5.16, 3.12, 8.301], ["Si", 0.4, 4.387, 10.22], ["Si", 6.415, 1.961, 10.284], ["Ti", 1.042, 1.928, 10.334], ["Ti", 3.066, 4.392, 10.351], ["Si", 5.816, 4.455, 10.346], ["Si", 3.816, 1.942, 10.354], ["Si", 7.492, 4.302, 12.352], ["P", 7.42, 1.99, 12.362], ["Si", 2.332, 0.76, 12.418], ["Si", 1.783, 3.228, 12.422], ["Si", 4.273, 3.211, 12.491], ["Ti", 5.122, 0.76, 12.506], ["Ti", 2.977, 2.011, 14.506], ["Si", 6.543, 4.594, 14.513], ["Si", 5.729, 2.219, 14.523], ["Ti", 1.018, 4.451, 14.541], ["Si", 0.325, 1.989, 14.545], ["Si", 3.678, 4.464, 14.548], ["Ti", 7.129, 3.16, 16.502], ["Ti", 5.093, 0.725, 16.536], ["Si", 4.355, 3.168, 16.572], ["Si", 7.888, 0.716, 16.586], ["Si", 2.294, 0.736, 16.605], ["Si", 1.7, 3.165, 16.61], ["Si", 6.423, 1.904, 18.635], ["Si", 5.814, 4.348, 18.639], ["Ti", 3.036, 4.331, 18.662], ["Si", 3.764, 1.884, 18.668], ["Si", 0.257, 4.326, 18.675], ["Ti", 0.984, 1.883, 18.674], ["Ti", 5.096, 3.061, 20.723], ["Ti", 7.148, 0.617, 20.723], ["Si", 4.374, 0.617, 20.743], ["Si", 7.867, 3.057, 20.747], ["Si", 2.312, 3.053, 20.743], ["Si", 1.702, 0.61, 20.748], ["Ti", 3.04, 1.779, 22.822], ["Ti", 0.975, 4.219, 22.823], ["Si", 3.753, 4.221, 22.825], ["Si", 6.432, 4.23, 22.816], ["Si", 0.264, 1.778, 22.824], ["Si", 5.81, 1.787, 22.815]], "upper_crystal": {"fills_the_heights_above_A": 23.858, "vectors_A": [[0.0, -4.885, 0.0], [8.228, 0.0, 0.0], [-4.114, 1.1688, 2.0841]], "atoms_A": [["Ti", -1.079, -1.935, 24.9], ["Ti", 0.978, -0.661, 22.816], ["Si", 4.373, 0.612, 20.732], ["Si", 1.698, 0.612, 20.732], ["Si", 3.755, -0.661, 22.816], ["Si", -1.798, -0.661, 22.816]]}}, "run_times": ["r²SCAN relaxation between two leads, in our DFT code (90 atoms): 9 s on one H200.", "r²SCAN relaxation of a bicrystal and its third vector, in our DFT code, 4 runs (84 to 168 atoms): 26 to 161 s each on 32 vCPUs (AMD EPYC, Intel Xeon).", "r²SCAN relaxation between two leads, in our DFT code, 2 runs (90 to 180 atoms): 65 to 114 s each on 32 vCPUs (AMD EPYC).", "r²SCAN transmission in our DFT code, 3 runs (138 to 276 atoms): 451 to 2,742 s each on 32 vCPUs (AMD EPYC, Intel Xeon).", "PBEsol transmission in our DFT code, 3 runs (138 to 276 atoms): 385 to 3,085 s each on 32 vCPUs (AMD EPYC, Intel Xeon).", "LAK transmission in our DFT code, 2 runs (138 to 276 atoms): 2,358 to 18,366 s each on 32 vCPUs (AMD EPYC, Intel Xeon).", "LAK transmission in our DFT code (138 atoms): 87 s on one H100."]}